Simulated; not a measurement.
{"material": "P6/mmm ThNi₂(10-10) on P-3m1 TiTe₂(0001)", "family": "joints between two conductors", "design": {"substrate": "TiTe2", "film": "ThNi2", "fit": 1}, "method": "One abrupt interface between two stoichiometric slabs in vacuum, at 0 K, with the film strained to the substrate. Indices are on the axes of each space group's standard setting. Each crystal was relaxed beforehand in r²SCAN+rVV10 in VASP. The learned potential PET-MAD ranked its faces and endings, and with D3 chose the arrangement, and but for magnetic metals and some other magnets set the film's thinning and inner displacements and each slab's far face, which DFT holds as they are. r²SCAN+rVV10 in our DFT code (PAW, 480 eV, dipole correction) relaxed up to 6 Å on each side of the interface, and the same atoms of each slab alone, for up to three pairs of endings. The values are those of the pair with the highest work of separation less the cost of its two cuts, which is the potential's less what the bare slabs gain in DFT.", "check_against_measurements": {"summary": "The works were compared with published values for 30 pairs. The 6 pairs of solid elements, whose values rest on estimated surface energies, were 0.27 J/m² off (root mean square), but the 24 of a metal on a carbide, nitride or boride, mostly measured as liquid drops and then raised by 28% (the median by which the solid metals' calculated surface energies exceed their liquids' measured surface tensions), were 1.3 J/m² too high on average, and their differences hardly beat predicting none (1.15 against 1.26 J/m²). The work functions of 41 faces, nearly all of elements, were 0.31 eV off, and 0.11 eV too low on average. Works between other compounds, and the distance, are unchecked. About a fifth of the library was added after this comparison: most of its magnets, ordered alloys and semimetals, every crystal of over 24 atoms, and those with Pr, Nd or a noble gas.", "properties": {"work of separation": {"bar": "missed, with an error in a change of 1.18 J/m², against a bar of 0.45 and 1.44 for predicting no change", "least_change_taken_as_resolved": "1.45 J/m²"}, "contact potential": {"bar": "missed, with an error in a change of 0.41 eV, against a bar of 0.30 and 0.82 for predicting no change", "least_change_taken_as_resolved": "0.45 eV"}}}, "warnings": ["Nothing tests how far the two crystals would react in time, or whether this interface could be grown. Other faces, endings or oxygen contents can give very different values."], "substrate": {"formula": "TiTe2", "space_group": "P-3m1", "lattice_lengths_A": [3.782, 3.782, 6.66], "face": "(0001)", "cells_in_the_ending": 1, "outer_planes_before_relaxing": "Te, Ti at 1.7 Å", "on_the_relaxed_bare_face": "each element's outermost atom lies at a depth of 0.0 Å for Te and 1.7 Å for Ti", "bare_work_function_eV": 5.0}, "film": {"formula": "ThNi2", "space_group": "P6/mmm", "lattice_lengths_A": [4.066, 4.066, 3.759], "face": "(10-10)", "cells_in_the_ending": 1, "outer_planes_before_relaxing": "Ni, Th at 1.2 Å, Ni at 2.3 Å", "on_the_relaxed_bare_face": "each element's outermost atom lies at a depth of 0.0 Å for Ni and 1.1 Å for Th", "note": "The lattice lengths are the unstrained crystal's, and the bare levels the strained film's.", "bare_work_function_eV": 4.42}, "fit": "5 cells of ThNi₂(10-10) on 6 of TiTe₂(0001), with [0001] along [11-20], in 74.3 Å² and 96 atoms; the film is strained by +0.6% and −3.3% in the plane and +2.8% along its normal", "values": {"work_of_separation_J_per_m2": 2.12, "shortest_distance_across_A": 2.41, "contact_potential_eV": -0.57}, "standard_errors": {}, "definitions": {"work_of_separation_J_per_m2": "The energy to part the interface into two relaxed slabs, with the film still strained.", "shortest_distance_across_A": "The shortest distance between an atom of the substrate and one of the film.", "contact_potential_eV": "The film's work function less the substrate's, on the bare faces that join."}, "search": ["the learned potential PET-MAD, with D3's dispersion, relaxed 30 placings of 3 pairs of endings, and has a work of separation of 2.03 J/m² for this one", "TiTe₂ ends, before relaxing and in one cell of its face, in Te, Ti at 1.7 Å", "ThNi₂ ends, before relaxing and in one cell of its face, in Ni, Th at 1.2 Å, Ni at 2.3 Å"], "other_endings": ["in the same DFT with ThNi₂ ending in Ni, Ni at 1.2 Å, Th at 2.3 Å, which ranks 0.25 J/m² behind: contact potential −0.38 eV and work of separation 2.05 J/m², with a bare work function of 4.61 eV for ThNi₂ and Ni–Te nearest across (its joined cell's furthest atom, of Ni, moved 2.05 Å; less sure, for a rearranged joined cell and a rearranged bare slab)", "in the same DFT with ThNi₂ ending in Th, Ni at 1.2 Å, Ni at 2.3 Å, which ranks 0.85 J/m² behind: contact potential −1.91 eV and work of separation 1.41 J/m², with a bare work function of 3.08 eV for ThNi₂ and Ni–Te nearest across (its joined cell's furthest atom, of Te, moved 0.57 Å)"], "bonding": "shortest distance across 2.41 Å (Ni–Te, the film's atom first); contacts within 1.17 times their covalent radii and 0.7 Å of both atoms' shortest: Ni–Te 17.5 per nm² at 2.41–2.74 Å, Ni–Ti 2.7 per nm² at 3.09–3.11 Å, Th–Te 4.0 per nm² at 3.21–3.23 Å", "structure": {"cell_A": [[3.782, 0.0, 0.0], [0.0, 19.654, 0.0], [0.0, 0.0, 38.4]], "symbols": "Te Ti Te Te Ti Te Te Ti Te Te Ti Te Te Ti Te Te Ti Te Te Ti Te Te Ti Te Te Ti Te Te Ti Te Te Ti Te Te Ti Te Ni Th Ni Ni Th Ni Ni Th Ni Ni Th Ni Ni Th Ni Ni Th Ni Ni Th Ni Ni Th Ni Ni Th Ni Ni Th Ni Ni Th Ni Ni Th Ni Ni Th Ni Ni Th Ni Ni Th Ni Ni Th Ni Ni Th Ni Ni Th Ni Ni Th Ni Ni Th Ni", "substrate_atoms": 36, "positions_from_the_learned_potential_A": [[1.88, 1.09, 6.83], [3.77, 19.64, 8.55], [3.77, 2.18, 10.26], [1.88, 1.13, 13.51], [3.77, 0.03, 15.12], [3.77, 2.21, 16.94], [3.78, 4.36, 6.83], [1.88, 3.26, 8.55], [1.88, 5.46, 10.26], [3.78, 4.29, 13.47], [1.88, 3.36, 15.24], [1.89, 5.63, 16.87], [1.88, 7.64, 6.83], [3.77, 6.54, 8.55], [3.77, 8.73, 10.26], [1.89, 7.6, 13.28], [3.78, 6.55, 14.97], [3.78, 8.75, 16.63], [3.78, 10.91, 6.83], [1.88, 9.81, 8.55], [1.88, 12.01, 10.26], [3.78, 10.98, 13.31], [1.89, 9.79, 14.9], [1.89, 11.88, 16.76], [1.88, 14.19, 6.83], [3.77, 13.09, 8.55], [3.77, 15.28, 10.26], [1.89, 14.22, 13.44], [3.78, 13.09, 15.08], [3.77, 15.22, 16.91], [3.78, 17.47, 6.83], [1.88, 16.36, 8.55], [1.88, 18.56, 10.26], [3.78, 17.48, 13.52], [1.88, 16.35, 15.17], [1.88, 18.54, 16.92], [3.77, 10.65, 31.57], [1.89, 12.63, 30.49], [0.0, 14.6, 29.3], [0.0, 12.64, 28.08], [1.89, 10.68, 26.87], [0.0, 12.65, 25.74], [0.0, 10.68, 24.47], [1.89, 12.65, 23.3], [3.78, 14.38, 22.08], [3.78, 12.64, 20.44], [1.89, 14.67, 19.67], [3.78, 12.96, 18.01], [3.77, 6.72, 31.57], [1.89, 8.7, 30.49], [0.0, 10.67, 29.3], [0.0, 8.71, 28.08], [1.89, 6.75, 26.87], [0.0, 8.72, 25.74], [0.0, 6.75, 24.47], [1.9, 8.71, 23.41], [0.0, 10.95, 22.1], [3.78, 8.76, 21.31], [1.89, 10.73, 19.78], [3.77, 8.71, 19.04], [3.77, 2.79, 31.57], [1.89, 4.77, 30.49], [0.0, 6.74, 29.3], [0.0, 4.78, 28.08], [1.89, 2.82, 26.87], [0.0, 4.78, 25.74], [0.0, 2.82, 24.47], [1.89, 4.73, 23.28], [0.0, 6.55, 22.12], [3.78, 4.73, 20.58], [1.89, 6.7, 19.88], [0.0, 4.44, 18.11], [3.77, 18.51, 31.57], [1.89, 0.84, 30.49], [0.0, 2.81, 29.3], [0.0, 0.85, 28.08], [1.89, 18.54, 26.87], [0.0, 0.85, 25.74], [0.0, 18.54, 24.47], [1.89, 0.9, 23.32], [3.78, 2.81, 22.05], [3.77, 0.88, 20.64], [1.88, 2.72, 19.66], [3.77, 0.06, 18.17], [3.77, 14.58, 31.57], [1.89, 16.56, 30.49], [0.0, 18.53, 29.3], [0.0, 16.57, 28.08], [1.89, 14.61, 26.87], [0.0, 16.58, 25.74], [0.0, 14.61, 24.47], [1.89, 16.5, 23.36], [3.78, 18.54, 22.19], [3.78, 16.41, 20.88], [1.89, 18.51, 20.15], [0.02, 17.17, 18.5]], "relaxed_positions_A": [[1.88, 1.09, 6.83], [3.77, 19.64, 8.55], [3.77, 2.18, 10.26], [1.88, 1.1, 13.53], [3.78, -0.04, 15.12], [3.78, 2.22, 16.89], [3.78, 4.36, 6.83], [1.88, 3.26, 8.55], [1.88, 5.46, 10.26], [3.78, 4.33, 13.47], [1.88, 3.39, 15.21], [1.88, 5.61, 16.88], [1.88, 7.64, 6.83], [3.77, 6.54, 8.55], [3.77, 8.73, 10.26], [1.88, 7.62, 13.32], [3.78, 6.61, 14.99], [3.78, 8.75, 16.71], [3.78, 10.91, 6.83], [1.88, 9.81, 8.55], [1.88, 12.01, 10.26], [3.78, 10.92, 13.33], [1.88, 9.82, 14.98], [1.89, 11.91, 16.81], [1.88, 14.19, 6.83], [3.77, 13.09, 8.55], [3.77, 15.28, 10.26], [1.88, 14.2, 13.46], [3.78, 13.02, 15.06], [3.78, 15.2, 16.92], [3.78, 17.47, 6.83], [1.88, 16.36, 8.55], [1.88, 18.56, 10.26], [3.78, 17.43, 13.54], [1.88, 16.32, 15.21], [1.88, 18.55, 16.95], [3.76, 10.62, 31.68], [1.89, 12.6, 30.59], [-0.0, 14.58, 29.4], [-0.0, 12.62, 28.19], [1.89, 10.65, 26.98], [-0.0, 12.62, 25.84], [-0.0, 10.66, 24.58], [1.89, 12.66, 23.33], [3.78, 14.49, 22.16], [3.78, 12.67, 20.55], [1.89, 14.69, 19.67], [3.78, 12.98, 18.14], [3.76, 6.69, 31.68], [1.89, 8.67, 30.59], [-0.0, 10.65, 29.4], [-0.0, 8.68, 28.19], [1.89, 6.72, 26.98], [-0.0, 8.69, 25.84], [-0.0, 6.73, 24.58], [1.89, 8.7, 23.47], [-0.0, 10.94, 22.19], [3.78, 8.74, 21.38], [1.89, 10.74, 19.82], [3.78, 8.72, 19.12], [3.76, 2.76, 31.68], [1.89, 4.74, 30.59], [-0.0, 6.72, 29.4], [-0.0, 4.75, 28.19], [1.89, 2.79, 26.98], [-0.0, 4.76, 25.84], [-0.0, 2.79, 24.58], [1.89, 4.71, 23.31], [-0.0, 6.52, 22.21], [3.78, 4.74, 20.63], [1.89, 6.68, 19.9], [-0.01, 4.39, 18.23], [3.76, 18.48, 31.68], [1.89, 0.81, 30.59], [-0.0, 2.79, 29.4], [-0.0, 0.82, 28.19], [1.89, 18.52, 26.98], [-0.0, 0.83, 25.84], [-0.0, 18.52, 24.58], [1.89, 0.9, 23.37], [3.78, 2.81, 22.15], [3.78, 0.93, 20.66], [1.88, 2.73, 19.63], [3.78, 0.12, 18.23], [3.76, 14.55, 31.68], [1.89, 16.53, 30.59], [-0.0, 18.51, 29.4], [-0.0, 16.55, 28.19], [1.89, 14.59, 26.98], [-0.0, 16.55, 25.84], [-0.0, 14.59, 24.58], [1.89, 16.5, 23.38], [3.78, 18.55, 22.27], [3.78, 16.45, 20.81], [1.89, 18.54, 20.17], [-0.0, 17.24, 18.43]], "largest_force_eV_per_A": 0.04}, "run_times": ["structure search with the learned potential PET-MAD and D3 (96 atoms): 181 s on 16 vCPUs (AMD EPYC).", "r²SCAN+rVV10 relaxation of a slab in our DFT code, 7 runs (36 to 96 atoms): 89 to 2,209 s each on 16 vCPUs (AMD EPYC, Intel Xeon).", "r²SCAN+rVV10 single point of a slab in our DFT code, 7 runs (36 to 96 atoms): 61 to 636 s each on 16 vCPUs (Intel Xeon)."]}